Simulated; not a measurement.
{"formula": "CoAl2Cr3S8", "space_group": "R3m", "property": "band gap and magnetic moments under pressure", "method": {"name": "r²SCAN, from cells of slightly less and more volume with the shape and atoms relaxed, at 0 K", "program": "dft", "known_error": "In our tests of r²SCAN on nine mostly stiff crystals without moments, the gap's dE/d ln V was on average 1.0 eV from the measured one and its dE/dP 7 meV per GPa, though a soft crystal's error per GPa can be many times that, and those tests say nothing of a magnet's slopes."}, "notes": ["The remaining notes are on the crystal's structure and ground state.", "r²SCAN's large moments can open a gap in a chalcogenide or pnictide of Fe, Co or Ni that is really a metal, as FeSe is, though a real gap may also be over twice as wide.", "r²SCAN can choose the wrong magnetic order, or give one to a crystal that really has none."], "values": {"gap_slope_with_pressure_meV_per_GPa": 15.2, "gap_slope_with_log_volume_eV": -1.45, "least_direct_gap_slope_with_log_volume_eV": -1.71, "log_moment_slope_with_log_volume": 0.5, "hydrostatic_bulk_modulus_GPa": 95.9}, "structure": {"cell": {"a": 7.009, "c": 17.327}, "sites": [["Co", "3a", 0, 0, 0], ["Al", "3a", 0, 0, 0.2532], ["Al", "3a", 0, 0, 0.6356], ["Cr", "9b", 0.1706, 0.8294, 0.4605], ["S", "3a", 0, 0, 0.3851], ["S", "3a", 0, 0, 0.8689], ["S", "9b", 0.1586, 0.8414, 0.7156], ["S", "9b", 0.1777, 0.8223, 0.2107]], "relaxed_in": "r²SCAN", "starting_structure": "a calculated one, made by putting other elements into a structure from the Materials Project or the Crystallography Open Database and relaxing it with the learned potential PET-OMat"}, "ground_state": {"method": "r²SCAN", "program": "dft", "energy_above_hull_meV_per_atom": 0, "band_gap_eV": 0.69, "magnetic_order": "antiferromagnetic"}, "notes_on_the_results": {"notes": ["With 2% less and more volume (steps of 0.02 in ln V), and the shape and atoms relaxed, in the same magnetic order, the pressure changes by +2.00 and −1.83 GPa, which is a bulk modulus of 95.9 GPa. Each 1% of volume changes a by 0.34% and c by 0.31%.", "The r²SCAN gap changes by +27 meV when squeezed and by −31 meV when stretched, so dE/d ln V is −1.45 eV and dE/dP is 15.2 meV per GPa.", "The least direct gap changes by +34 meV when squeezed and by −35 meV when stretched, so its dE/d ln V is −1.71 eV and its dE/dP is 17.9 meV per GPa.", "The integral of the spin density's size, which is 0.89 μB per atom, changes by −0.99% when squeezed and by +1.00% when stretched, so d ln m/d ln V is 0.50."]}, "run_times": {"this_property": ["r²SCAN relaxation in a fixed cell, 5 runs (28 atoms, 108 k-points, spin-polarised): from 25 s (1 step) to 45 s (4 steps) on 16 vCPUs (AMD EPYC), summing to 3.0 min.", "r²SCAN single point with band energies, 3 runs (28 atoms, 108 k-points, spin-polarised): from 21 s (bands at 10 k-points) to 49 s (bands at 28 k-points) on 16 vCPUs (AMD EPYC), summing to 1.7 min.", "Together these used 74 vCPU-minutes."]}}